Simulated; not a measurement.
{"formula": "In2CrF8", "space_group": "C2/m", "property": "magnetic ground state among collinear orders", "method": {"name": "r²SCAN+U (U = 1 eV on Cr)", "program": "dft", "known_error": "On oxides and halides with a U in our tests, it told rightly whether a magnet has a net moment or is an antiferromagnet in 158 of 184, missed measured ordered moments by 0.3 μB on average, and gave an order to 10 of 11 that really have none. Its competing phases and elements may have used any of our builds. Put on one zero, their energies agreed within 0.13 meV per atom in nine of ten, but about one magnetic run in fifty ended in another state."}, "notes": ["The moments are spins alone, and a site's is that within a sphere whose radius is about 0.4 of its atom's shortest bond.", "In our tests on five chlorides and bromides, the gap in r²SCAN with a U was up to 1.5 eV too narrow. We have tested no fluoride, whose gap may be several eV too narrow."], "caution": "Some of these results are doubtful; see the notes after them.", "values": {"magnetic_order": "ferromagnetic", "kind_of_order_is_decided_in_this_method": false, "net_moment_μB_per_formula_unit": 4.0, "magnetisation_T": 0.32, "site_moments_μB": {"Cr": 3.09}, "list_of_orders": [{"order": "parallel spins", "energy_meV_per_magnetic_atom": 0}, {"order": "spins opposed in none of the Cr–Cr pairs at 5.14 Å and half at 5.52 Å", "energy_meV_per_magnetic_atom": 0.9}, {"order": "spins opposed in all of the Cr–Cr pairs at 5.14 Å and none at 5.52 Å", "energy_meV_per_magnetic_atom": 0.9}, {"order": "spins opposed in all of the Cr–Cr pairs at 5.14 Å and half at 5.52 Å", "energy_meV_per_magnetic_atom": 1.0}]}, "structure": {"cell": {"a": 8.824, "b": 6.643, "c": 5.141, "beta": 102.92}, "sites": [["In", "4i", 0.3194, 0, 0.5637], ["Cr", "2a", 0, 0, 0], ["F", "4i", 0.1652, 0, 0.8078], ["F", "4i", 0.4383, 0, 0.2517], ["F", "8j", 0.1459, 0.1924, 0.3046]], "relaxed_in": "r²SCAN+U (U = 1 eV on Cr)", "starting_structure": "a calculated one from the Alexandria database"}, "ground_state": {"method": "r²SCAN+U", "program": "dft", "energy_above_hull_meV_per_atom": 61}, "notes_on_the_results": {"notes": ["By their coarse meshes of k-points, the list's energies can be several meV off.", "In a separate calculation of its elastic constants at 0 K, a strain lowered the structure's energy, so it came out mechanically unstable. These values are for it undistorted.", "The magnetic order is undecided, since the lowest states are too close to rank with confidence. One of them has opposed spins and no net moment, and the values are for another.", "This is the lowest state found from six collinear starts. The list's distances and energies, per Cr, are from rougher runs with fewer k-points, on the structure relaxed from parallel spins. With the full k-points, and relaxed only where that promised a gain, the best other state lies 0.9 meV per Cr higher. The gap depends on the order: in r²SCAN+U and on the same k-points, another state, with opposed spins and no net moment, has a gap that is 0.17 eV wider. In the rougher runs, an opposed order at +0.9 meV per Cr has a gap in r²SCAN+U that is 0.22 eV wider than parallel spins'. The list leaves out further states, from +1.3 up.", "The electrons with a U may settle in several states, and this is the lowest that a search found in this cell."]}}